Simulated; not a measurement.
{"formula": "La3Ru4Sn13", "space_group": "Pm-3n", "property": "surface energy and work function", "of": {"face": "(1 1 0)", "termination": "half a plane of Ru2Sn, with 3 Sn at 1.05 Å beneath it as cut"}, "method": {"name": "r²SCAN on a slab", "program": "dft", "known_error": "In our r²SCAN tests, work functions were 0.2 eV too low on average and up to 0.7 (37 faces of 16 crystals), and five elements' mean surface energies within 21% of measurement; compounds' are untested."}, "notes": ["The surface stress is rough: in our test on one face of a metal, it went from 0.8 to 1.9 N/m with the mesh and the thickness.", "The cut leaves half of one plane on each side, and a face that ends in a whole plane can have very different values.", "The cut breaks 11.7 Sn–Sn (3.04 to 3.31 Å), 8.8 La–Sn (3.43 to 3.50 Å), 5.9 La–Ru (3.48 Å) and 5.9 Ru–Sn (2.67 Å) bonds per nm², for the two new faces together.", "The slab is bare and stoichiometric. A learned potential (PET-OMat) chose its cut and starting positions, from which r²SCAN relaxed it. A reconstruction may have been missed, and no other thickness was tried.", "The values leave out spin–orbit coupling."], "caution": "Some of these results are doubtful; see the notes after them.", "structure": {"cell": {"a": 9.832}, "sites": [["La", "6c", 0.25, 0, 0.5], ["Ru", "8e", 0.25, 0.25, 0.25], ["Sn", "2a", 0, 0, 0], ["Sn", "24k", 0, 0.1546, 0.2987]], "relaxed_in": "r²SCAN", "starting_structure": "a calculated one from the Materials Project", "slab": {"atoms": 80, "thickness_A": 13.9, "surface_cell": {"a": 9.83, "b": 13.9, "gamma": 90.0}}}, "values": {"surface_energy_J_per_m2": 0.95, "work_function_eV": 4.11, "tensile_surface_stress_averaged_over_directions_N_per_m": -0.8, "outer_atoms_move_out_from_slab_middle_A": {"Ru": -0.52, "Sn": -1.17}}, "ground_state": {"method": "r²SCAN", "program": "dft", "energy_above_hull_meV_per_atom": 0, "magnetic_order": "none"}, "notes_on_the_results": {"notes": ["Relaxing moves Sn atoms by up to 1.2 Å, so the values are of a face that has rearranged, and may no longer end as it was cut.", "Another cut of this face gives 1.02 J/m², as the mean of its two sides."]}, "run_times": {"this_property": ["The learned potential PET-OMat, first guess at the structure, which DFT may not use (40 atoms): 12 s on 4 vCPUs (AMD EPYC).", "The learned potential PET-OMat, screening and relaxations of candidate slabs, 4 runs: from 77 s (at most 112 atoms, 1 face) to 2.6 min (at most 112 atoms, 3 faces) on 16 vCPUs (AMD EPYC), summing to 8.2 min.", "r²SCAN relaxation in a fixed cell, 6 runs (80 atoms, cell with vacuum): from 3.0 min (16 k-points, 8 steps) to 9.4 min (16 k-points, 9 steps) on 16 vCPUs, summing to 29 min.", "r²SCAN single point, 9 runs: from 77 s (80 atoms, 16 k-points, cell with vacuum) to 6.1 min (80 atoms, 36 k-points, cell with vacuum) on 16 vCPUs, summing to 31 min.", "Together these used 18 vCPU-hours.", "These runs were for 6 cuts of its faces together."]}}